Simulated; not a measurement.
{"formula": "Na2CuP2O7", "space_group": "C2/c", "property": "relaxed structure and formation energy", "method": {"name": "r²SCAN", "program": "dft", "known_error": "On oxides and halides in our tests, it missed measured formation enthalpies by 0.07 eV per atom and volumes by 1% on average. Its competing phases and elements may have used any of our builds. Put on one zero, their energies agreed within 0.13 meV per atom in nine of ten, but about one magnetic run in fifty ended in another state."}, "notes": ["A learned potential took the relaxation's first steps, and DFT finished it. No distortion of lower symmetry was looked for, except any that an order of spins or orbitals brings, so the crystal may be unstable against one.", "The hull is built from a list of measured and predicted phases of these elements, in the same method. Most of those were relaxed by a learned potential and then loosely by DFT, which in a few left the potential's cell as it was.", "In our tests the cohesive energies of 22 transition metals missed by 0.4 eV per atom on average, and a compound carries its elements' errors in proportion.", "A label such as O1 counts that element's sites, in the structure's order.", "The formation energy is relative to bcc Na, fcc Cu, black P (measured enthalpies usually start from red P or else from white P, which lies higher) and O₂ molecules.", "r²SCAN can choose the wrong magnetic order, or give one to a crystal that really has none."], "caution": "Some of these results are doubtful; see the notes after them.", "structure": {"cell": {"a": 14.594, "b": 5.749, "c": 7.984, "beta": 114.61}, "sites": [["Na", "8f", 0.2289, 0.1397, 0.2984], ["Cu", "4a", 0, 0, 0], ["P", "8f", 0.1052, 0.342, 0.8443], ["O", "4e", 0, 0.5179, 0.25], ["O", "8f", 0.1015, 0.2159, 0.0101], ["O", "8f", 0.1086, 0.1687, 0.6996], ["O", "8f", 0.1892, 0.4848, 0.3985]], "relaxed_in": "r²SCAN", "before_relaxation": {"source": "a measured one from the Crystallography Open Database", "space_group": "C2/c", "cell": {"a": 14.728, "b": 5.698, "c": 8.067, "beta": 115.15}, "sites": [["Na", "8f", 0.2293, 0.1399, 0.2991], ["Cu", "4a", 0, 0, 0], ["P", "8f", 0.1048, 0.3411, 0.8442], ["O", "4e", 0, 0.5175, 0.25], ["O", "8f", 0.1017, 0.2135, 0.0077], ["O", "8f", 0.1072, 0.1677, 0.7006], ["O", "8f", 0.1878, 0.484, 0.3983]]}}, "values": {"formation_energy_eV_per_atom": -2.172, "energy_above_hull_meV_per_atom": 0, "cohesive_energy_eV_per_atom": 4.9, "band_gap_eV": 1.99, "gap_is_direct": false, "least_direct_gap_eV": 2.01, "density_g_per_cm3": 3.09, "volume_Å3_per_atom": 12.69, "magnetic_order": "antiferromagnetic", "kind_of_order_is_decided_in_this_method": true, "net_moment_μB_per_formula_unit": 0.0, "dimensions_of_bonding": 3, "is_polar": false, "nearest_neighbours_Å": {"P–O": 1.5, "Cu–O": 1.91, "Na–O": 2.3}, "neighbours": {"Na": "6 O at 2.30 to 2.61 Å", "Cu": "4 O (2 at 1.91 and 2 at 1.97 Å) [CuO₄ square, angles 86 to 94°]", "P": "4 O at 1.50 to 1.62 Å", "O1": "2 P at 1.62 Å (120° apart)", "O2": "1 P at 1.53 Å, 1 Cu at 1.91 Å (P–O–Cu 125°) and 1 Na at 2.32 Å", "O3": "1 P at 1.54 Å, 1 Cu at 1.97 Å (P–O–Cu 131°) and 2 Na at 2.39 and 2.61 Å", "O4": "1 P at 1.50 Å and 3 Na (1 at 2.30, 1 at 2.32 and 1 at 2.50 Å)"}, "shortest_distances_of_other_pairs_Å": {"Na–Na": 3.1, "Na–Cu": 3.29, "Cu–Cu": 3.99}, "lowest_mixture_of_other_formulas": [{"formula": "Na6Cu9(PO4)8", "space_group": "P-1", "share_of_atoms": 0.509, "formation_energy_eV_per_atom": -1.911, "structure_is_from": "the Materials Project"}, {"formula": "NaPO3", "space_group": "P-1", "share_of_atoms": 0.324, "formation_energy_eV_per_atom": -2.407, "structure_is_from": "the Materials Project"}, {"formula": "Na5P3O10", "space_group": "C2/c", "share_of_atoms": 0.167, "formation_energy_eV_per_atom": -2.42, "structure_is_from": "the Materials Project"}], "energy_above_that_mixture_meV_per_atom": -15}, "measured": ["Measured at an unlisted temperature: a = 14.728 Å, b = 5.698 Å, c = 8.067 Å and β = 115.15° (Erragh et al., Journal of Solid State Chemistry, 1995; COD 1004113). The relaxed volume is 0.6% smaller. In the measured cell, the relaxed fractional coordinates put every atom within 0.03 Å of its measured place.", "Measured: volume 12.77 Å³/atom (diffraction)."], "notes_on_the_results": {"notes": ["Through its 6 O, Na shares edges with 3 Na, 1 Cu and 1 P, and corners with 2 Na (Na–O–Na 126°), 1 Cu and 4 P. Through its 4 O, Cu shares edges with 2 Na, and corners with 2 Na and 4 P. Through its 4 O, P shares an edge with 1 Na, and corners with 4 Na, 2 Cu and 1 P (P–O–P 120°).", "Another structure of this formula, a measured one (COD 1004112) in space group P2_1/c, lies 6 meV per atom above the crystal.", "The relaxed crystal is itself among the listed phases, one from the Materials Project, and the Materials Project or the COD lists a sample in its space group.", "The band gap is indirect, from a point near k = (0.14, 0.2, 0.13) to the zone-boundary point k = (1, 0, −0.5). The least direct gap lies at a point near k = (0.27, 0.22, 0.11). Here k is in the reciprocal axes of the conventional cell.", "Without a U, the gap in r²SCAN of a compound with moments on an open d shell can be several times too narrow."]}, "run_times": {"relaxation_and_ground_state": ["The learned potential PET-MAD, first guess at the structure, which DFT may not use (24 atoms): 17 s on 4 vCPUs (Intel Xeon).", "r²SCAN single point, 13 runs (spin-polarised): from 7 s (24 atoms, 36 k-points) to 27 s (24 atoms, 135 k-points) on 16 vCPUs (AMD EPYC), summing to 3.0 min.", "r²SCAN single point (24 atoms, 36 k-points, light settings): 10 s on 4 vCPUs (AMD EPYC).", "r²SCAN relaxation (24 atoms, 36 k-points, spin-polarised, 7 steps): 12 s on 16 vCPUs (AMD EPYC).", "r²SCAN single point with band energies, 2 runs (24 atoms, 135 k-points, spin-polarised): 30 s (bands at 83 k-points) and 46 s (bands at 133 k-points) on 16 vCPUs (AMD EPYC).", "Together these used 74 vCPU-minutes."]}}